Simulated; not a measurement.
{"formula": "VCoP", "space_group": "Pnma", "property": "magnetic ordering temperature, exchange couplings and magnons", "method": {"name": "r²SCAN linear response, with a classical Monte Carlo", "program": "The DFT code and UppASD 6.0.2"}, "notes": ["The spins are turned slightly, with all the electrons free to relax, and the energy is mapped on E = −Σ J e·e over pairs of unit vectors, so a positive J favours parallel spins.", "The Curie–Weiss temperature is much rougher than an ordering temperature, and can have the wrong sign where couplings compete.", "A coupling's neighbours are the number of such pairs that an atom of its first site has, on average.", "The remaining notes are on the crystal's structure and ground state.", "r²SCAN can give a metal moments that are too large, or that the real one lacks, and can choose the wrong order."], "caution": "Some of these results are doubtful; see the notes after them.", "values": {"neel_temperature_K": 343, "mean_field_temperature_K": 473, "curie_weiss_temperature_K": -252, "model_keeps_the_order": true, "magnon_bandwidth_meV": 170, "fastest_magnon_speed_km_per_s": 40, "mean_spins_with_what_they_induce_μB": {"V": 1.65}, "chief_couplings": [{"pair": "V–V", "distance_Å": 2.91, "neighbours": 2, "spins": "opposed", "J_meV": -24.5}, {"pair": "V–V", "distance_Å": 3.08, "neighbours": 2, "spins": "opposed", "J_meV": -21.1}, {"pair": "V–V", "distance_Å": 3.54, "neighbours": 2, "spins": "parallel", "J_meV": 5.3}, {"pair": "V–V", "distance_Å": 4.7, "neighbours": 4, "spins": "opposed", "J_meV": 1.3}, {"pair": "V–V", "distance_Å": 4.7, "neighbours": 2, "spins": "opposed", "J_meV": -0.2}, {"pair": "V–V", "distance_Å": 4.94, "neighbours": 4, "spins": "parallel", "J_meV": 4.9}, {"pair": "V–V", "distance_Å": 6.62, "neighbours": 2, "spins": "parallel", "J_meV": 1.7}, {"pair": "V–V", "distance_Å": 6.78, "neighbours": 4, "spins": "parallel", "J_meV": -1.7}, {"pair": "V–V", "distance_Å": 6.78, "neighbours": 2, "spins": "opposed", "J_meV": -0.9}]}, "structure": {"cell": {"a": 5.818, "b": 3.545, "c": 6.621}, "sites": [["V", "4c", 0.0262, 0.25, 0.1728], ["Co", "4c", 0.1405, 0.25, 0.5619], ["P", "4c", 0.2661, 0.25, 0.8759]], "relaxed_in": "r²SCAN", "starting_structure": "a calculated one from the Materials Project"}, "ground_state": {"method": "r²SCAN", "program": "dft", "energy_above_hull_meV_per_atom": 0, "magnetic_order": "antiferromagnetic"}, "notes_on_the_results": {"notes": ["The state that began with all its spins parallel has moments of quite other sizes, and lies 33 meV per spin above this order in r²SCAN, which is far less than in the model. So its spins don't follow the model, and none of these values can be relied on.", "In this calculation it is a metal. The moment on Co (0.14 μB) counts as induced, and not as a spin. Induced moments are by Hirshfeld's partitioning.", "All of one atom's couplings add up to: V +122 meV. In such a sum each counts as positive where it favours this order. The model fades them out between 12 and 24 Å, and each sum is of the faded ones, though the chief couplings are given whole. In the model, parallel spins lie 94 meV per spin above this order, with the structure held.", "In the model this order is stable against every small turn, so no spiral, canting or other order lies lower.", "The magnons are from linear spin-wave theory without anisotropy. The higher magnons would be broadened by the electrons' spin flips.", "The response is on a k-mesh of 882 points, with a smearing of 0.1 eV. The DFT code warned that this smearing is too wide for a gap on that mesh, so the couplings may be far from those at 0 K.", "A metal's distant couplings converge slowly. In our test on 142 metals of up to 16 atoms, by the force theorem, a k-mesh 1.5 times as fine, with the couplings faded out by 36 Å, changed the mean-field temperature by a median 1%. It changed those stiffnesses and magnon speeds that we would give as values by a median 3%, and one in ten by over 14%, and it reversed the order's stability against small turns in 9 of the metals.", "The remaining notes are on the crystal's structure and ground state.", "The ground state's bands, in r²SCAN, touch or overlap only slightly, and that functional can close a real gap."]}, "run_times": {"this_property": ["r²SCAN single point (12 atoms, 108 k-points, spin-polarised, light settings): 27 s on 4 vCPUs (AMD EPYC).", "r²SCAN single point with exchange couplings (12 atoms, 882 k-points, spin-polarised): 18 min on 16 vCPUs (Intel Xeon).", "UppASD, classical Heisenberg Monte Carlo temperature scan with the model's ground state and spin waves (4 spins and 3,408 couplings per cell, supercells of some thousands of spins): 4.0 min on 4 vCPUs (Intel Xeon).", "Together these used 5.0 vCPU-hours."]}}